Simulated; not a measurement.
{"formula": "La2O2(O2)", "space_group": "C2/m", "property": "point defect", "of": {"defect": "La vacancy"}, "method": {"name": "r²SCAN supercell at one k-point, searched from several starting structures in PBEsol, corrected for its size, and set against HSE06's band edges", "program": "VASP 6.6.1, with our DFT code for the band edges and the permittivity, and pydefect 0.10.1 for the correction"}, "notes": ["Charges from +3 to −3 were calculated, in a supercell of 54 atoms whose images lie 9.5 Å apart. There, at one mean-value k-point, away from Γ, VASP relaxed 23 defect structures with PBEsol, and then, with r²SCAN, the best at each charge that the defect held. A relaxation stops, often at its first step in the second functional, once it is predicted to gain under 4 meV more in the first or 8 meV in the second, and that gain is counted. One that runs out of steps may have up to 50 meV left. The size correction (after Kumagai and Oba) uses a static permittivity of 13.4 to 18.4 by axis.", "Each charge's spin was chosen at a k-point that splits degenerate levels, and in PBEsol unless another came close there, so a higher one may be the true one.", "The remaining notes are on the crystal's structure and ground state.", "The gap in r²SCAN is typically 20 to 30% too narrow, by our tests."], "caution": "Some of these results are doubtful; see the notes after them.", "structure": {"cell": {"a": 6.339, "b": 4.373, "c": 6.587, "beta": 93.94}, "sites": [["La", "4i", 0.1978, 0, 0.7335], ["O", "4g", 0, 0.3312, 0], ["O", "4i", 0.1787, 0, 0.3673]], "relaxed_in": "r²SCAN", "starting_structure": "a calculated one from the Alexandria database"}, "values": {"stable_charges": null, "transition_levels": null, "formation_energy_with_fermi_level_at_valence_band_top_eV": null, "formation_energy_with_fermi_level_in_mid_gap_eV": null}, "ground_state": {"method": "r²SCAN", "program": "our DFT code", "energy_above_hull_meV_per_atom": 37, "magnetic_order": "none"}, "notes_on_the_results": {"notes": ["The band edges are HSE06's, by our DFT code, 4.5 eV apart. Aligned by the mean electrostatic potential, HSE06's valence-band top lies 0.77 eV below r²SCAN's, and its conduction-band bottom 0.54 eV above r²SCAN's, whose gap is 3.21 eV with the supercell's settings. Unless it is said below, a deep level stays put while those edges move, so its depth changes by that edge's shift.", "The defect's levels aren't settled, since at a charge of 0 a run didn't finish or didn't settle.", "The study goes on without counting those runs of the defect, so none of the numbers below is settled. That leaves no calculated state at a charge of 0, though one there may be stable. It may lie far lower, so any formation energy below may be far too high, and any charge beyond those that were calculated is a guess. As the Fermi level rises through the gap, the defect's charge goes from +1 to −1, then −2, then −3. (+1/−1) isn't settled: at a charge of 0, a state that holds its hole may be missing. Whatever that state's energy, the charges +1 and −1 cross 0.88 eV above the valence-band top and 3.64 eV below the conduction-band bottom, so the acceptor level is at least that deep. The charge of +1 may not be stable at all, since the state at a charge of 0 may lie lower. (−1/−2) lies 1.15 eV above the valence-band top and 3.36 eV below the conduction-band bottom. (−2/−3) lies 1.50 eV above the valence-band top and 3.02 eV below the conduction-band bottom. But one of the defect's orbitals is on the border between those that move with their band edge and those that don't, which leaves its level (−1/−2) unsettled.", "At a charge of +1, with four unpaired electrons and 79% of the atoms' spin on seven O, its 8 nearest O (at first 2.41 to 2.66 Å away) move by up to 0.8 Å outwards and 0.1 Å inwards. At a charge of −1, with two unpaired electrons and 67% of the atoms' spin on three O, its 8 nearest O (at first 2.41 to 2.66 Å away) move by up to 0.8 Å outwards and 0.1 Å inwards. At a charge of −2, with one unpaired electron and 81% of the atoms' spin on two O, its 8 nearest O (at first 2.41 to 2.66 Å away) move by up to 0.8 Å outwards and 0.1 Å inwards. At a charge of −3, its 8 nearest O (at first 2.41 to 2.66 Å away) move by 0.1 to 0.8 Å outwards.", "Formation energy, not settled: 0.85 eV with the Fermi level in mid-gap (3.22 eV at the valence-band top and −5.92 eV at the conduction-band bottom), with a chemical potential, counted from the element at 0 K, of −8.89 eV for La, in equilibrium with solid La₂O₃ from the Materials Project. By these energies the crystal can't form from O₂ at 1000 K and 1 bar (−1.10 eV for O), so the growth that needs the least of that gas is taken, whether or not it is the best. Where the energy is below zero, the defect would form until it had moved the Fermi level.", "At a charge of −2 the defect can capture an electron from the conduction-band bottom, which frees 3.02 eV. Its luminescence isn't settled, since its levels aren't, so these numbers are only for information. The atoms then move, by 3.1 amu^½ Å in mass-weighted distance, and give 1.38 eV to phonons, so the emission peaks at 1.64 eV. Of that relaxation, 0.37 eV is the correction for the cell's size, mostly for the ions' polarisation beyond it. The motion and its forces are only those within the cell. By the forces that set off that motion, the phonons' mean energy is 82 meV, and so the Huang–Rhys factor is 17. That makes the band 0.79 eV wide at half its height in the cold, and 0.83 eV at 300 K. The two states' parabolas cross 0.49 eV up, which is the classical barrier to capture without light. Any error in HSE06's gap passes into these energies.", "Much of the conduction-band bottom lies on La, whose 4f levels r²SCAN misplaces, so the defect's levels are less sure than usual.", "The remaining notes are on the crystal's structure and ground state.", "The crystal lies 37 meV per atom above another structure of this formula, one built by analogy with a form of NdO₂, in space group C2/m too but with its atoms arranged differently."], "on_the_method": {"known_error": "This sort of defect wasn't checked systematically, but donors' levels deeper than 0.1 eV were 0.4 eV from measured ones on average, and anion vacancies' 0.6 eV; formation energies were 0.5 eV off for Schottky and Frenkel pairs, nearly all in halides, and a like calculation of neutral oxygen vacancies was 0.8 eV off."}}, "run_times": {"this_property": ["Our DFT code, r²SCAN single point (6 atoms, 108 k-points): 6 s on 4 vCPUs (Intel Xeon).", "Our DFT code, HSE06 single point with band energies (6 atoms, 63 k-points, bands at 3 k-points): 24 s on 16 vCPUs (Intel Xeon).", "Our DFT code, r²SCAN single point with band energies (6 atoms, 243 k-points, bands at 4 k-points): 6 s on 4 vCPUs (Intel Xeon).", "Our DFT code, r²SCAN DFPT Γ-point phonons, permittivity and Born charges with their ground state (6 atoms, 108 k-points, further k-points of its own for the field's response): 11 s on 16 vCPUs (AMD EPYC).", "pydefect, finite-size charge corrections, 28 runs: 2 to 3 s each on 4 vCPUs, summing to 62 s.", "Its runs, timed or not, include those on the perfect crystal, and any on an element, but not those behind its hull of competing phases."]}}